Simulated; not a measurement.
{"formula": "SrCa5S6", "space_group": "C2/m", "property": "point defect", "of": {"defect": "Ca on Sr's site"}, "method": {"name": "HSE06 supercell at one k-point, with the atoms held where r²SCAN left them after a search in PBEsol, and corrected for its size", "program": "VASP 6.6.1, with our DFT code for the band gap and the permittivities, and pydefect 0.10.1 for the correction"}, "notes": ["VASP then ran HSE06 on one of the defect's structures and on the perfect cell, with the atoms held. Those are the states that were stable in r²SCAN or might become so, and the hybrid hasn't tested any other charge. The valence-band top is the perfect cell's highest level, moved by r²SCAN's step from its k-point to the true top, and the gap of 3.4 eV is HSE06's by our DFT code.", "An electron that might trap itself beside it wasn't sought. Only the nearest neighbours are listed, so longer bonds may be left out.", "The remaining notes are on the crystal's structure and ground state.", "The gap in r²SCAN is typically 20 to 30% too narrow, by our tests."], "caution": "Some of these results are doubtful; see the notes after them.", "values": {"host_band_gap_eV": 3.42, "stable_charges": [0], "transition_levels": []}, "structure": {"cell": {"a": 7.053, "b": 12.215, "c": 7.05, "beta": 109.49}, "sites": [["Sr", "2a", 0, 0, 0], ["Ca", "2d", 0, 0.5, 0.5], ["Ca", "4g", 0, 0.3331, 0], ["Ca", "4h", 0, 0.1664, 0.5], ["S", "4i", 0.2561, 0, 0.7447], ["S", "8j", 0.2446, 0.3294, 0.746]], "relaxed_in": "r²SCAN", "starting_structure": "a calculated one from the Alexandria database"}, "ground_state": {"method": "r²SCAN", "program": "our DFT code", "energy_above_hull_meV_per_atom": 10, "magnetic_order": "none"}, "notes_on_the_results": {"notes": ["Charges from +2 to −2 were calculated, in a supercell of 48 atoms whose images lie 10.8 Å apart. There, at one mean-value k-point, away from Γ, VASP relaxed 16 defect structures with PBEsol, and then, with r²SCAN, the best at each charge that the defect held. A relaxation stops, often at its first step in the second functional, once it is predicted to gain under 4 meV more in the first or 8 meV in the second, and that gain is counted. One that runs out of steps may have up to 50 meV left. The size correction (after Kumagai and Oba) uses a static permittivity of 11.0.", "The defect is neutral at every Fermi level, with no level found in the gap. No positive state was found to be stable in the gap. No negative state was found to be stable in the gap.", "Counting from the valence-band top, the study from r²SCAN's energies, in the same gap, has no level in the gap.", "At a charge of 0, it has 6 S at 2.87 Å, where Sr had 6 S at 2.94 Å.", "HSE06 often makes so wide a gap too narrow, by a few tenths of an eV or, in the widest, by over 2 eV, so levels may lie further from one edge or both than is given, and one just inside the true gap may be missed."], "on_the_method": {"known_error": "This sort of defect wasn't checked systematically, but donors' levels deeper than 0.1 eV were 0.3 eV from measured ones on average, and anion vacancies' 0.5 eV."}}, "run_times": {"this_property": ["Our DFT code, r²SCAN single point (12 atoms, 36 k-points): 7 s on 4 vCPUs (AMD EPYC).", "Our DFT code, HSE06 single point with band energies (12 atoms, 36 k-points, bands at 1 k-point): 30 s on 16 vCPUs (AMD EPYC).", "Our DFT code, r²SCAN single point with band energies (12 atoms, 4×4×4 k-mesh, bands at 4 k-points): 8 s on 4 vCPUs (AMD EPYC).", "Our DFT code, r²SCAN DFPT Γ-point phonons, permittivity and Born charges with their ground state (12 atoms, 36 k-points, further k-points of its own for the field's response): 26 s on 16 vCPUs (AMD EPYC).", "pydefect, finite-size charge corrections, 16 runs: 3 to 4 s each on 4 vCPUs (AMD EPYC), summing to 53 s.", "Its runs, timed or not, include those on the perfect crystal, and the semilocal search for the defect's structures."]}}